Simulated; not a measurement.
{"fragment": "(CH3)2NNH2", "formula": "C2H8N2", "covered_by": "hfac*, 2 in the cell, or 1.3 a nm²", "abbreviations": {"hfac": "hexafluoroacetylacetonate, C5HO2F6"}, "face": "Rh(111)", "about": "Part of a network of reactions for the thermal atomic layer deposition of Rh on itself. The slab was cut from the crystal at rev-vdW-DF2's lattice (a = 3.811 Å), and is 6.6 Å thick, with its lowest 50% of atoms held. In rev-vdW-DF2's tests of this slab with Cl, CO and an adatom, a finer k-mesh than the energies' moved an energy of adsorption by up to 0.01 eV (0.6%), a wider cell (where the site was the same) by 0.04 eV (2.1%), and more held layers by 0.06 eV (3.0%), where the percentages are of those energies' mean size. The clean slab has no moment in rev-vdW-DF2, but r²SCAN+rVV10 has a magnetic state that is 3 meV an atom lower, which isn't used.", "method": "Plane-wave PAW DFT in our DFT code. rev-vdW-DF2 made the structures and vibrations, from starts that learned potentials proposed, and r²SCAN+rVV10, optB88-vdW and RPBE are single points on those structures. optB88-vdW is close kin to rev-vdW-DF2, so their agreement shows little. RPBE has no dispersion, so it binds large fragments too weakly, to the slab and to each other. A star marks what is adsorbed. Energies are electronic, with no zero-point energy unless they say so. PET-MAD ran with D3 dispersion. The slab is Rh100, with its lowest 50 atoms held, in a cell of 1.57 nm² by 25 Å, with a dipole correction. Its k-mesh is 2×2 shifted for structures and 3×3 for energies, which are extrapolated from a Gaussian smearing of 0.2 eV. Each energy had a search for lower electronic states. rev-vdW-DF2's also tested for a magnet, and the other methods have spin only where it found one. In a bond or a structure the slab's atoms are marked (s) and the layer's (l), and z is from the slab's highest atom under the layer alone. Atoms count as bonded within 1.22 times the sum of their covalent radii plus 0.1 Å, and hollows of different stacking aren't told apart. Wavenumbers are with the slab held still, so by the reduced mass the stretch of a bond to one of its atoms is too low, by up to about half where that atom is much the lighter. The layer is held still too, so the stretch of a heavy atom's bond to one of its light atoms can be several times too low. The layer's copies are spectators, and whatever the equation names is added to them. Every structure has that same count, which stay whole on the slab but are arranged anew, and its energy is taken against the layer alone, as its own search arranged it, which needn't be the lowest way. What is added can squeeze the spectators into the rest of a small cell, which can cost more than on a wide face at this coverage. Only a metal atom that is added, bare or in a complex, may bond to spectators, and not if one of its ligands is their like. Any other bond to one counts as another species, and so as another step. Whether such a layer would form, or last at a process's temperature, isn't tested here.", "the_layer_alone_in_rev-vdW-DF2": {"copies_by_their_bonds": {"C to 1 Rh (×3); O to 1 Rh; O to 2 Rh": 2}}, "known_errors": ["Against 9 binding energies of H, O and small molecules on Ru, Rh and Ir, derived from measurements, the mean absolute error was 0.33 eV (29% of the mean size) in rev-vdW-DF2, 0.49 (43%) in r²SCAN+rVV10, 0.33 (29%) in optB88-vdW and 0.29 (25%) in RPBE. In rev-vdW-DF2, all of them were too strong. RPBE's error is mostly that of NH₃ and two alkanes, which it binds too weakly or not at all. In rev-vdW-DF2, 7 differences between them of over 0.2 eV (0.61 on average) were 25% off, and 100% had the right sign. So rev-vdW-DF2 missed our pass mark (0.2 eV and 25%, with differences under 50% off and 85% right in sign). Trends between faces are barely tested. No measured case had a halogen, a precursor or a large ligand, or was on Mo or a compound.", "That check is of clean faces. Among spectators only two values were checked, water's binding among O on Ru and CO's barrier to burning among O on Rh (with 0.44 of a layer, against the measured 0.5), and the mean absolute error was 0.18 eV (20% of the mean size) in rev-vdW-DF2, 0.33 (37%) in r²SCAN+rVV10, 0.18 (21%) in optB88-vdW and 0.27 (30%) in RPBE. These are too few for a pass.", "A lower arrangement may exist. A fragment that is no step's reactant has seldom had such a start.", "Of 161 random states and tops on covered faces, a search twice as long from another seed found one lower by over 0.1 eV for 29 (18%), by 1.12 eV at most, and only a higher one for 25. It found one for 1 of the 2 that had none.", "In 14 random cases with no spin in the narrower cells, VASP's r²SCAN+rVV10 gave the saddles' heights over their two ends within 0.008 eV of this program's on average (1.0% of their mean size), and 0.04 eV at worst."], "search": "The learned potential PET-MAD relaxed 73 starts, and then 32 changes to the lowest. Another learned potential relaxed the lowest again. DFT relaxed 3 of the proposed structures.", "reaction": "(CH3)2NNH2(g) → (CH3)2NNH2*", "its_energy_eV": {"covered": {"rev-vdW-DF2": -2.2, "r²SCAN+rVV10": -2.46, "optB88-vdW": -2.3, "RPBE": -0.83, "range": "1.63 eV, 84% of their mean size (0.26 eV without RPBE)", "signs": "agree"}, "clean": {"rev-vdW-DF2": -1.7, "r²SCAN+rVV10": -1.99, "optB88-vdW": -1.72, "RPBE": -0.36}}, "rise_from_the_clean_face_eV": {"rev-vdW-DF2": -0.49, "r²SCAN+rVV10": -0.47, "optB88-vdW": -0.57, "RPBE": -0.47, "range": "0.10 eV, 20% of their mean size (0.10 eV without RPBE)", "signs": "agree"}, "in_rev-vdW-DF2": {"bonded": "N to 1 Rh (×2)", "bonded_on_the_clean_face": "N to 1 Rh (×2)", "bonds_to_the_slab_Å": {"N5–Rh(s)": [2.24], "N10–Rh(s)": [2.11]}, "own_bonds_Å": {"C1–N5": 1.48, "N5–C6": 1.48, "N5–N10": 1.49}, "bader_charge_e": 0.39, "bader_charges_e": {"C1": 0.28, "N5": -0.63, "C6": 0.28, "N10": -0.67}, "work_function_eV": {"the_layer_alone": 5.93, "with_it": 5.11}, "wavenumbers_cm-1": "69 101 126 194 208 289 300 370 429 435 541 583 741 895 971 1068 1078 1092 1157 1184 1289 1378 1399 1403 1416 1431 1432 1560 2880 2914 2949 3003 3048 3052 3259 3352", "to_the_nearest_spectators_Å": ["H11–F(l) 2.24", "H12–O(l) 2.48"], "structure_Å": "C1 0.00 0.00 2.73; H2 0.50 0.81 2.18; H3 0.67 -0.87 2.76; H4 -0.23 0.33 3.76; N5 -1.25 -0.39 2.04; C6 -1.98 -1.40 2.84; H7 -2.94 -1.63 2.36; H8 -1.39 -2.32 2.87; H9 -2.15 -1.02 3.87; N10 -2.09 0.82 1.89; H11 -1.69 1.59 2.45; H12 -3.04 0.62 2.24; Rh(s) -0.90 -1.02 -0.08; Rh(s) -2.23 1.29 -0.17; F(l) -1.16 3.76 2.63; O(l) -5.48 0.72 1.78"}, "notes": ["Some of the clean face's values are from a cell of another width."], "run_times": ["a search for a fragment's layers with the learned potential PET-MAD (184 atoms): 4,902 s on 16 vCPUs (AMD EPYC).", "anneals by molecular dynamics, and relaxations with a learned potential, and not DFT (128 atoms): 99 s on one shared H100.", "relaxations with a learned potential, and not DFT, 2 runs (128 to 140 atoms): 1 to 2 s each on one shared H100.", "rev-vdW-DF2 relaxation of a slab in our DFT code, 7 runs (128 to 140 atoms): 282 to 612 s each on 16 vCPUs (AMD EPYC, Intel Xeon).", "rev-vdW-DF2 single point on a slab in our DFT code, with a search for lower electronic states, 3 runs (128 atoms): 104 to 2,424 s each on 16 vCPUs (AMD EPYC, Intel Xeon).", "a search for a fragment's poses with the learned potential PET-MAD (112 atoms): 608 s on 16 vCPUs (AMD EPYC).", "a search for a fragment's poses among spectators with the learned potential PET-MAD (140 atoms): 682 s on 16 vCPUs (Intel Xeon).", "r²SCAN+rVV10 single point on a slab in our DFT code, with a search for lower electronic states, 2 runs (128 to 140 atoms): 730 to 762 s each on 16 vCPUs (Intel Xeon).", "optB88-vdW single point on a slab in our DFT code, with a search for lower electronic states, 2 runs (128 to 140 atoms): 196 to 548 s each on 16 vCPUs (Intel Xeon).", "RPBE single point on a slab in our DFT code, with a search for lower electronic states, 2 runs (128 to 140 atoms): 91 to 401 s each on 16 vCPUs (AMD EPYC, Intel Xeon).", "a run of our DFT code that needed more memory (140 atoms): 1,127 s on 16 vCPUs (AMD EPYC).", "rev-vdW-DF2 single point on a slab in our DFT code, with a search for lower electronic states (140 atoms): 567 s on 32 vCPUs (AMD EPYC).", "rev-vdW-DF2 force constants of an adsorbate by finite differences in our DFT code, 2 runs (140 atoms): 3,401 to 5,665 s each on 16 vCPUs (Intel Xeon)."]}